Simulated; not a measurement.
{"formula": "Y2MgSe4", "space_group": "Fd-3m", "property": "point defect", "of": {"defect": "Zr on Y's site"}, "method": {"name": "HSE06 supercell at one k-point, with the atoms held where r²SCAN+rVV10 left them after a search in PBEsol, and corrected for its size", "program": "VASP 6.6.1, with our DFT code for the band gap and the permittivities, and pydefect 0.10.1 for the correction", "known_error": "Twenty donors' levels were 0.13 eV from measured ones on average, but the eight deeper than 0.1 eV were 0.3 off and the worst 1.2."}, "notes": ["Charges from +1 to −1 were calculated, in a supercell of 56 atoms whose images lie 11.6 Å apart. There, at one mean-value k-point, away from Γ, VASP relaxed eight defect structures with PBEsol, and then, with r²SCAN+rVV10, the best at each charge that the defect held. A relaxation stops, often at its first step in the second functional, once it is predicted to gain under 4 meV more in the first or 8 meV in the second, and that gain is counted. One that runs out of steps may have up to 50 meV left. The size correction (after Kumagai and Oba) uses a static permittivity of 12.1.", "Where Zr has a partly filled d or f shell, its levels are less sure, since its structures and spins come from semilocal functionals, and a hybrid too can misplace such a shell.", "Only the nearest neighbours are listed, so longer bonds may be left out.", "The remaining notes are on the crystal's structure and ground state.", "The gap in r²SCAN+rVV10 is typically 20 to 30% too narrow, by our tests."], "caution": "Some of these results are doubtful; see the notes after them.", "values": {"host_band_gap_eV": 2.17, "stable_charges": [1, 0], "further_charges_may_be_stable": true, "transition_levels": [{"charges": "+1/0", "above_valence_band_eV": null, "below_conduction_band_eV": null}]}, "structure": {"origin_choice": 2, "cell": {"a": 11.588}, "sites": [["Y", "16c", 0, 0, 0], ["Mg", "8b", 0.375, 0.375, 0.375], ["Se", "32e", 0.2459, 0.2459, 0.2459]], "relaxed_in": "r²SCAN+rVV10", "starting_structure": "a calculated one from the Materials Project"}, "ground_state": {"method": "r²SCAN+rVV10", "program": "our DFT code", "energy_above_hull_meV_per_atom": 7, "magnetic_order": "none"}, "notes_on_the_results": {"notes": ["VASP then ran HSE06 on three of the defect's structures and on the perfect cell, with the atoms held. Those are the states that were stable in r²SCAN or might become so, with any other spin that lay lowest in PBEsol but that neither of the two could hold, and the hybrid hasn't tested any other charge. The valence-band top is the perfect cell's highest level, moved by r²SCAN's step from its k-point to the true top, and the gap of 2.2 eV is HSE06's by our DFT code.", "As the Fermi level rises through the gap, the defect's charge goes from +1 to 0. (+1/0) isn't settled: at a charge of 0, the study in r²SCAN, with self-interaction taken out, traps its electron, and the hybrid binds it less than that study does, and by under 0.6 eV if at all, on a structure from that study. It isn't known whether the defect can turn negative.", "Counting from the valence-band top, the study from r²SCAN+rVV10's energies, in the same gap, has (+1/0) at 1.72 eV. That study's energy at a charge of 0 isn't plain r²SCAN's, whose self-interaction tends to spread a carrier. The trapped electron's energy is taken from its orbital, as calculated in the same structure without that carrier.", "At a charge of +1, it has 6 Se at 2.71 Å, where Y had 6 Se at 2.85 Å.", "With self-interaction taken out, the study in r²SCAN traps an electron 0.45 eV from the conduction-band bottom, at a charge of 0. Methods can differ by half an eV or more on such a carrier, even on one structure.", "These further numbers aren't settled. A state at a charge of 0 isn't counted, since a carrier is bound less than in r²SCAN with its self-interaction taken out. If it is counted, then by HSE06's own states, at +1 and 0, (+1/0) lies 0.25 eV below the conduction-band bottom.", "No starting structure put a second electron into the first one's distortion, so a state with two may lie lower than any here, which would deepen its level or add one."]}, "run_times": {"this_property": ["Our DFT code, r²SCAN single point, 2 runs (14 atoms): 11 s (3×3×3 k-mesh) and 12 s (5×5×5 k-mesh) on 4 vCPUs (AMD EPYC).", "Our DFT code, r²SCAN single point with band energies, 3 runs (14 atoms): from 8 s (3×3×3 k-mesh, bands at 2 k-points) to 14 s (3×3×3 k-mesh, bands at 22 k-points) on 4 vCPUs (AMD EPYC), summing to 35 s.", "Our DFT code, HSE06 single point (14 atoms, 3×3×3 k-mesh): 29 s on 16 vCPUs (AMD EPYC).", "Our DFT code, r²SCAN DFPT Γ-point phonons, permittivity and Born charges with their ground state (14 atoms, 4×4×4 k-mesh, further k-points of its own for the field's response): 64 s on 16 vCPUs (AMD EPYC).", "pydefect, finite-size charge corrections, 14 runs: 2 to 4 s each on 4 vCPUs, summing to 31 s.", "Its runs, timed or not, include those on the perfect crystal, and the semilocal search for the defect's structures."]}}